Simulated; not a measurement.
{"formula": "PbBeSi2O6", "space_group": "C2/c", "property": "Bader charges", "method": {"name": "r²SCAN, with Bader's analysis of the density", "program": "our DFT code", "known_error": "In our tests on over 100 crystals, our DFT code's and VASP's mean charges of an element differed by 0.01 e in the median, and by about 0.3 e at most, in perchlorates, where our DFT code's match a calculation with all the electrons."}, "notes": ["Sites are numbered by element in the order of the structure's list, and are given only where an element's atoms differ by 0.05 e or more.", "A Bader charge is not an oxidation state: in a salt it's usually smaller, and in an alloy it also counts how the atoms share the space.", "Our own script averages the atoms' charges, and gives any maximum of the density on a bond between two like atoms of a non-metal or metalloid to those atoms.", "The values leave out spin–orbit coupling.", "The remaining notes are on the crystal's structure and ground state.", "The gap in r²SCAN is typically 20 to 30% too narrow, by our tests.", "With spin–orbit coupling a gap in r²SCAN is usually too narrow, so it needn't be nearer the real one than the gap without."], "values": {"mean_charges_e": {"Pb": 1.45, "Be": 1.77, "Si": 3.34, "O": -1.65}, "charges_of_unlike_sites_e": {"O1": -1.61, "O2": -1.65, "O3": -1.7}, "mean_basin_volumes_Å3": {"Pb": 23.5, "Be": 1.3, "Si": 2.8, "O": 15.8}}, "structure": {"cell": {"a": 9.525, "b": 10.564, "c": 5.356, "beta": 111.39}, "sites": [["Pb", "4e", 0, 0.1744, 0.25], ["Be", "4e", 0, 0.728, 0.25], ["Si", "8f", 0.226, 0.4136, 0.1374], ["O", "8f", 0.0621, 0.3468, 0.0345], ["O", "8f", 0.1397, 0.1869, 0.7361], ["O", "8f", 0.2474, 0.4859, 0.883]], "relaxed_in": "r²SCAN", "starting_structure": "a calculated one from the Alexandria database"}, "ground_state": {"method": "r²SCAN", "program": "our DFT code", "energy_above_hull_meV_per_atom": 57, "magnetic_order": "none"}, "run_times": {"this_property": ["Our DFT code, r²SCAN single point with Bader charges (20 atoms, 168 k-points): 16 s on 16 vCPUs (Intel Xeon)."]}}